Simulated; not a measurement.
{"formula": "Ba2TiGe2O8", "space_group": "P4bm", "property": "relaxed structure and ground state", "method": {"name": "r²SCAN0", "program": "dft", "in_general": "The crystal is relaxed with density functional theory in a plane-wave PAW code, using r²SCAN0, a hybrid of r²SCAN with a quarter of exact exchange, with spin. DFT starts from a learned potential's guess (PET-MAD or PET-OMat) where that lies near the starting structure, and from the starting structure too where the guess goes far. A few collinear magnetic orders are tried wherever a moment survives, and the relaxation keeps the starting symmetry unless such an order lowers it. All this is at 0 K, for perfectly ordered crystals, without zero-point energy, spin–orbit coupling, a Hubbard U or long-range dispersion forces. Here r²SCAN relaxes each crystal first and searches its magnetic orders. r²SCAN0 then relaxes it again on a coarser k-mesh, and its energy is corrected to the usual mesh by the change that r²SCAN shows between the two. In HSE06, where we tested it, that leaves an error of about 2 meV per atom in an insulator, and up to 20 in a metal. Where both functionals give a crystal no moments and a gap of over 0.15 eV, and r²SCAN shows that the coarser mesh displaces its structure, that is corrected in the same way."}, "structure": {"cell": {"a": 8.713, "c": 5.348}, "sites": [["Ba", "4c", 0.1718, 0.6718, 0], ["Ti", "2a", 0, 0, 0.4427], ["Ge", "4c", 0.3682, 0.8682, 0.4778], ["O", "2a", 0, 0, 0.7547], ["O", "2b", 0.5, 0, 0.3446], ["O", "4c", 0.3727, 0.8727, 0.7952], ["O", "8d", 0.0806, 0.1986, 0.3317]], "relaxed_in": "r²SCAN0", "starting_structure": "a measured one from the Crystallography Open Database", "before_relaxation": {"space_group": "Cmm2", "cell": {"a": 12.292, "b": 12.31, "c": 5.366}, "sites": [["Ba", "4d", 0.1723, 0, 0], ["Ba", "4e", 0, 0.3277, 0.0007], ["Ti", "4c", 0.25, 0.25, 0.5377], ["Ge", "4d", 0.3695, 0, 0.5037], ["Ge", "4e", 0, 0.1325, 0.5142], ["O", "2a", 0, 0, 0.6548], ["O", "2b", 0, 0.5, 0.6348], ["O", "4c", 0.25, 0.25, 0.2177], ["O", "4d", 0.3734, 0, 0.189], ["O", "4e", 0, 0.1246, 0.1925], ["O", "8f", 0.1143, 0.1914, 0.6548], ["O", "8f", 0.1922, 0.3924, 0.6368]]}}, "values": {"volume_Å3_per_atom": 15.62, "density_g_per_cm3": 4.87, "band_gap_eV": 6.79, "least_direct_gap_eV": 6.86, "magnetic_order": "none"}, "measured": ["Measured at an unlisted temperature, in space group Cmm2: a = 12.292 Å, b = 12.310 Å and c = 5.366 Å (Nippon Kagaku Kaishi, page 1557, 1981; COD 1535735). The relaxed volume is the same. The relaxed crystal is more symmetric than the measured one: its cell's shape differs by strains of up to 0.3%, and its atoms are displaced by up to 0.09 Å."], "notes_on_the_results": {"notes": ["Relaxed Ba₂TiGe₂O₈: space group P4bm, 26 atoms in the primitive cell, 15.62 Å³ per atom, 4.87 g/cm³", "The crystal began in space group Cmm2 with 26 atoms in the primitive cell, and ended within 0.03 Å of this higher symmetry.", "Neighbours: Ba has 10 O (8 at 2.71 to 3.04 and 2 at 3.48 Å) [3 more O at 4.10 to 4.18 Å]. Ti has 5 O (1 at 1.67 and 4 at 1.96 Å) [TiO₅ square pyramid]. Ge has 4 O (1 at 1.70, 2 at 1.73 and 1 at 1.77 Å) [GeO₄ tetrahedron, angles 102 to 118°]. O1 has 1 Ti at 1.67 Å and 4 Ba at 3.48 Å. O2 has 2 Ge at 1.77 Å (133° apart) and 2 Ba at 2.81 Å. O3 has 1 Ge at 1.70 Å and 3 Ba (1 at 2.71 and 2 at 2.85 Å). O4 has 1 Ge at 1.73 Å, 1 Ti at 1.96 Å (Ge–O–Ti 135°) and 2 Ba at 2.80 and 3.04 Å. The shortest Ge–Ge distance is 3.25 Å, Ti–Ge 3.41 Å and Ba–Ge 3.52 Å.", "DFT ends in this structure both from the starting structure and from a learned potential's guess. Those two relaxations were in r²SCAN, from whose result r²SCAN0 went on.", "Formation energy: −2.740 eV per atom, from bcc Ba (space group Im-3m), ω-Ti (space group P6/mmm; r²SCAN0 puts this form 25 meV per atom lower than hcp Ti), Ge (space group Fd-3m) and O₂ molecules.", "Magnetism: no moments.", "r²SCAN had relaxed the crystal to 15.84 Å³ per atom.", "The first relaxation, in r²SCAN, raised the starting structure's symmetry, so r²SCAN0 began with the higher symmetry.", "Band gap (r²SCAN0): 6.79 eV, indirect, from a point near k = (0.25, 0.25, 0) to Γ. At their nearest, the two edges' k-points lie 0.25 Å⁻¹ apart. The least direct gap is 6.86 eV, at Γ. On this structure r²SCAN's gap is 4.62 eV, and its least direct gap is 4.67 eV. Here k is in the reciprocal axes of the conventional cell."]}, "run_times": {"this_calculation": ["r²SCAN single point, 4 runs (26 atoms): from 11 s (8 k-points) to 42 s (90 k-points) on 4 vCPUs (Intel Xeon), summing to 2.3 min.", "r²SCAN relaxation, 2 runs (26 atoms): 20 s (24 k-points, 8 steps) and 25 s (90 k-points, 2 steps) on 16 vCPUs (Intel Xeon).", "r²SCAN relaxation (26 atoms, 16 k-points, 5 steps): 25 s on 4 vCPUs (Intel Xeon).", "r²SCAN0 relaxation (26 atoms, 8 k-points, 6 steps): 95 s on 16 vCPUs (Intel Xeon).", "r²SCAN single point with band energies, 2 runs (26 atoms, 24 k-points): 14 s (bands at 25 k-points) and 21 s (bands at 39 k-points) on 16 vCPUs (Intel Xeon).", "r²SCAN0 single point with band energies (26 atoms, 16 k-points, bands at 5 k-points): 71 s on 16 vCPUs (Intel Xeon).", "Together these used 76 vCPU-minutes."]}}